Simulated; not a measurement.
{"formula": "Y2FeIrSi2", "space_group": "P-4m2", "property": "Mössbauer parameters", "of": {"nucleus": "193Ir"}, "method": {"name": "r²SCAN", "program": "dft", "known_error": "These runs use the DFT code's usual PAW data, as the ground state did."}, "notes": ["The hyperfine field rests on the calculated magnetic order, leaves out its orbital and dipolar parts, which can be as large, and isn't given as a value. It has hardly been tested at this nucleus, and may be several times off.", "Spin–orbit coupling is left out, which can move the gradients at and beside Ir. In our tests it moved some heavy elements' by next to nothing, and Bi's in Bi₂Se₃ by over half.", "The gradients are those of the magnetic state, whose order, uneven filling of the orbitals or slight distortion can give a site a gradient or an asymmetry that the structure's symmetry forbids.", "The remaining notes are on the crystal's structure and ground state.", "r²SCAN puts the magnetic metals Cr, Fe and Co too low in energy beside many of their compounds, so one that has been made can seem unstable, most of all where that element is among its competing phases.", "r²SCAN can give a metal moments that are too large, or that the real one lacks, and can choose the wrong order."], "values": {"sites": {"Ir": {"isomer_shift_mm_per_s": 0.7, "quadrupole_splitting_mm_per_s": 1.2, "Vzz_1e21_V_per_m2": 7.76, "asymmetry": 0.07, "Vzz_axis": "along c", "contact_hyperfine_field_T": null}}}, "structure": {"cell": {"a": 4.069, "c": 6.66}, "sites": [["Y", "2g", 0, 0.5, 0.3233], ["Fe", "1a", 0, 0, 0], ["Ir", "1b", 0.5, 0.5, 0], ["Si", "2g", 0, 0.5, 0.8096]], "relaxed_in": "r²SCAN", "starting_structure": "a calculated one, made by putting other elements into a structure from the Materials Project or the Crystallography Open Database and relaxing it with the learned potential PET-OMat"}, "ground_state": {"method": "r²SCAN", "program": "dft", "energy_above_hull_meV_per_atom": 76, "magnetic_order": "ferrimagnetic", "kind_of_order_is_decided_in_this_method": false}, "notes_on_the_results": {"notes": ["The parameters are for atoms at rest. Velocities are for the γ ray of 73 keV. The splitting has the sign of eQVzz, for the ground level's tabulated quadrupole moment Q of +751 mb (Stone, IAEA, INDC(NDS)-0833, 2021).", "At Ir the calculation gives a contact hyperfine field of size 1.9 T.", "By Löwdin's projections in the DFT code, Ir's d orbitals hold 8.09 electrons, and dxy + dx²−y² − (dxz + dyz)/2 − dz² is −0.09, with z along the axis of Vzz. These counts move charge from anions to cations, so they compare only between sites with like neighbours, and to about 0.03 electron. A positive imbalance makes Vzz more positive, but uneven p orbitals, which aren't counted, often outweigh it.", "The isomer shift is against Ir metal, from the density at the nucleus by a straight line that is fitted to the measured shifts of 7 sites. So few sites make the known error itself unsure, and five of them are complex ions, which we calculated in salts of our own choice."]}, "run_times": {"this_property": ["r²SCAN single point with electric field gradients (12 atoms, 832 k-points, spin-polarised): 1.8 min on 16 vCPUs (Intel Xeon).", "r²SCAN single point with electric field gradients on a coarser k-mesh as a check (12 atoms, 400 k-points, spin-polarised): 4.5 min on 4 vCPUs (Intel Xeon).", "r²SCAN single point (12 atoms, 400 k-points, spin-polarised): 77 s on 16 vCPUs (AMD EPYC).", "Together these used 67 vCPU-minutes."]}}